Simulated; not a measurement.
{"formula": "BaGeTeO6", "space_group": "P-6c2", "property": "Seebeck coefficient against doping and temperature", "of": {"carriers": "holes"}, "method": {"name": "Boltzmann equation at a constant relaxation time, on HSE06's bands with spin–orbit coupling, as our own script fitted them to its levels and r²SCAN's", "program": "The DFT code and BoltzTraP2 26.3.1", "known_error": "In our only tests with gaps over 1 eV in r²SCAN, on three oxides and TiCoSb, whose gaps reach 2.2 eV, it fell short of all 14 measured coefficients, typically by a third. Our checks add no k-points between the lines that a note describes, so a value can occasionally be off by several times what they show, above all where many bands cross near an edge, as in a supercell."}, "notes": ["Each mass is that of one parabolic band with as many holes and the same conductivity or Seebeck coefficient.", "The values without an axis are for grains of all orientations side by side.", "While one sign of carrier conducts, the coefficient depends on how the relaxation time changes with energy, and not on its length. The second set of values has scattering in proportion to the density of states, which in doped crystals missed measurements by more, nearly always falling short, and sometimes had the wrong sign.", "Doping only moves the Fermi level in the static crystal's bands, which is crude at 10²¹ per cm³. Phonon drag and polarons are left out, and whether the crystal can be so doped or so heated isn't calculated.", "The remaining notes are on the crystal's structure and ground state.", "The gap in r²SCAN is typically 20 to 30% too narrow, by our tests."], "caution": "Some of these results are doubtful; see the notes after them.", "values": {"net_doping_per_cm3": [1e+18, 1e+19, 1e+20, 1e+21], "seebeck_coefficient_microvolt_per_K": {"300 K": [649, 451, 262, 119], "600 K": [771, 573, 376, 191], "900 K": [830, 631, 434, 240]}, "seebeck_coefficient_with_scattering_by_density_of_states_microvolt_per_K": {"300 K": [566, 369, 176, 14], "600 K": [679, 481, 284, 97], "900 K": [747, 549, 351, 158]}, "seebeck_coefficient_by_axis_microvolt_per_K": {"a": {"300 K": [654, 456, 268, 124], "600 K": [779, 580, 384, 199], "900 K": [839, 641, 443, 250]}, "c": {"300 K": [643, 446, 256, 114], "600 K": [762, 564, 367, 181], "900 K": [818, 619, 421, 227]}}, "conductivity_over_relaxation_time_1e18_per_ohm_m_s": {"300 K": [0.013, 0.13, 1.3, 9.4], "600 K": [0.0071, 0.071, 0.69, 5.9], "900 K": [0.0044, 0.044, 0.44, 4.0]}, "conductivity_over_relaxation_time_by_axis_1e18_per_ohm_m_s": {"a": {"300 K": [0.01, 0.1, 1.0, 7.6], "600 K": [0.0058, 0.058, 0.57, 4.9], "900 K": [0.0038, 0.037, 0.37, 3.4]}, "c": {"300 K": [0.019, 0.19, 1.8, 13], "600 K": [0.0096, 0.096, 0.94, 7.8], "900 K": [0.0057, 0.057, 0.56, 5.0]}}, "fermi_level_below_the_valence_band_top_eV": {"300 K": [-0.13, -0.07, 0.0, 0.08], "600 K": [-0.34, -0.22, -0.1, 0.03], "900 K": [-0.59, -0.41, -0.23, -0.05]}, "conductivity_mass_in_electron_masses": {"300 K": [2.1, 2.1, 2.2, 3.0], "600 K": [4.0, 4.0, 4.1, 4.8], "900 K": [6.4, 6.4, 6.5, 7.1]}, "seebeck_mass_in_electron_masses": {"300 K": [3.3, 3.3, 3.5, 4.5], "600 K": [4.3, 4.3, 4.3, 4.4], "900 K": [4.5, 4.5, 4.5, 4.5]}, "highest_power_factor_over_relaxation_time_1e10_W_per_m_K2_s": {"300 K": 14, "600 K": 21, "900 K": 23}, "doping_at_that_power_factor_per_cm3": {"300 K": 8e+20, "600 K": 1e+21, "900 K": 1e+21}, "seebeck_coefficient_at_that_power_factor_microvolt_per_K": {"300 K": 131, "600 K": 191, "900 K": 240}, "gap_of_these_bands_eV": 4.95}, "structure": {"cell": {"a": 5.109, "c": 11.669}, "sites": [["Ba", "2b", 0, 0, 0.25], ["Ge", "2c", "1/3", "2/3", 0], ["Te", "2e", "2/3", "1/3", 0], ["O", "12l", 0.0039, 0.3885, 0.093]], "relaxed_in": "r²SCAN", "starting_structure": "a calculated one from the Open Quantum Materials Database"}, "ground_state": {"method": "r²SCAN", "program": "dft", "energy_above_hull_meV_per_atom": 0, "magnetic_order": "none"}, "notes_on_the_results": {"notes": ["The bands are r²SCAN's, corrected by a fit to HSE06's own levels at 38 k-points. Near the edges the fit misses a point that is left out of it by about 4 meV, on average.", "The bands have a gap of 4.95 eV, against a gap of 3.87 eV in r²SCAN with spin–orbit coupling.", "Within 0.3 eV of their top, the valence bands have maxima at K (2 valleys), at a point near k = (0.23, 0, 0) (one valley, 0.09 eV lower), at a point near k = (0.18, 0.18, 0.5) (one valley, 0.17 eV lower), at a point near k = (0.39, 0.11, 0) (2 valleys, with one spin, 0.25 eV lower) and further off at other points. Here k is in the reciprocal axes of the conventional cell. Valleys with a barrier of under 15 meV between them count as one. Where the coupling parts the spins, a valley that is named for a point may lie beside it. Where two bands cross, the interpolation can make the crossing look like a valley.", "The sums count the calculated bands' states within 1.2 eV of the band edges, with BoltzTraP2's limit on the Fermi function's argument (fd._FD_XMAX) set to 60. For the second set, our script finds the mean squared velocity at each energy in bins of 0.005 meV, on up to eight randomly shifted k-meshes.", "BoltzTraP2 interpolated the bands from 126 k-points that symmetry leaves distinct, and misses further points near the edges by about 4 meV. The crystal's lattice planes lie up to 11.7 Å apart, so each k-point near a band edge was put on a line of 16 across the zone, at right angles to those planes. As a check, the sums were repeated with lines of half as many, and with a Fourier series that is smoother from one line to the next, each time with other random shifts. That changes the given tables of Seebeck coefficients and conductivities by 5% or less, with a coefficient's size taken as at least 86 μV/K and at most 500.", "The highest power factor is sought among the dopings of 10¹⁷ to 10²¹ per cm³ that give the coefficient the carriers' own sign, and leave the Fermi level within 0.5 eV of the gap. At 600 and 900 K it is still rising at one of those limits."]}, "run_times": {"this_property": ["r²SCAN+SOC single point with band energies, 4 runs (18 atoms, 50 k-points): from 21 s (bands at 8 k-points) to 2.9 min (bands at 81 k-points) on 16 vCPUs, summing to 4.8 min.", "Gaussian-process model of a hybrid's correction to the bands, 3 runs: 1 to 2 s each on 4 vCPUs (AMD EPYC), summing to 5 s.", "HSE06+SOC single point with band energies, 4 runs (18 atoms, 32 k-points, light settings): from 2.8 min to 3.5 min (both of those: bands at 6 k-points) on 32 vCPUs (AMD EPYC), summing to 12 min.", "BoltzTraP2, band interpolation and Boltzmann transport, 3 runs (18 atoms, 38 bands): from 49 s to 67 s (both of those: 126 irreducible k-points) on 4 vCPUs (AMD EPYC), summing to 3.0 min.", "BoltzTraP2, band interpolation and search for valleys (18 atoms, 38 bands, 51 irreducible k-points): 4 s on 4 vCPUs (AMD EPYC).", "Together these used 8.0 vCPU-hours."]}}